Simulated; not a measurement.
{"formula": "Bi3(TeO6)(BO3)", "space_group": "P6_3", "property": "phonon spectrum", "method": {"name": "harmonic phonons by finite displacements in r²SCAN", "program": "The DFT code for the forces and phonopy 4.13 for the dynamical matrices, with our own scripts for the force constants, their interpolation and the sums", "known_error": "In our tests of r²SCAN on insulators without moments, the highest optical frequency at Γ, without any longitudinal shift, was typically 1.3% from the measured one (91 crystals) and the entropy at 298 K 1.2% (62), with nine in ten within about 6 and 4%, but one soft polar mode was 30% too low. Those tests had phonopy's usual interpolation, and not this one, which hasn't been tested against measurement. It's least sure for the softest sound waves, which it can make too stiff or too soft, and so for the displacements, above all in layers, chains or molecules."}, "notes": ["The force constants are from frozen waves at 4 distinct wavevectors, on a superlattice that is at least 11 Å across.", "The LO–TO splitting is from Born charges and ε∞ found by perturbation theory with r²SCAN.", "The optical frequencies at Γ are without the shift of the longitudinal modes.", "The sums over the modes are given whether or not the crystal survives to each temperature, and leave out anharmonicity and thermal expansion.", "An instability between the calculated wavevectors could be missed, as could a weak one to a uniform strain.", "The Debye temperature is that of a Debye spectrum with the same mean frequency, and can lie far from the usual one, which rests on the sound waves.", "The vibrations are calculated without spin–orbit coupling, which can shift them with such heavy atoms.", "The remaining notes are on the crystal's structure and ground state.", "With spin–orbit coupling a gap in r²SCAN is usually too narrow, so it needn't be nearer the real one than the gap without."], "values": {"has_imaginary_modes": false, "highest_frequency_cm-1": 1315, "optical_frequencies_at_gamma_cm-1": [62, 69, 69, 72, 72, 81, 85, 85, 87, 87, 89, 89, 90, 92, 118, 124, 148, 155, 155, 158, 158, 164, 178, 178, 185, 185, 199, 205, 205, 213, 214, 214, 234, 248, 249, 249, 275, 275, 276, 280, 290, 306, 306, 319, 319, 399, 399, 407, 407, 428, 457, 485, 492, 492, 497, 497, 537, 537, 548, 560, 560, 578, 588, 596, 596, 602, 602, 644, 644, 646, 646, 686, 690, 693, 760, 922, 933, 1248, 1248, 1280, 1280], "highest_longitudinal_frequency_at_gamma_cm-1": 1315, "frequencies_at_zone_boundary_cm-1": {"M": [36, 40, 47, 50, 60, 63, 69, 70, 75, 78, 82, 86, 86, 96, 98, 106, 111, 117, 120, 137, 144, 144, 162, 166, 178, 182, 185, 189, 191, 195, 200, 208, 218, 219, 227, 230, 245, 248, 264, 267, 272, 280, 280, 295, 315, 316, 327, 330, 395, 409, 421, 427, 434, 441, 482, 486, 499, 508, 525, 533, 542, 545, 561, 566, 583, 586, 603, 604, 611, 613, 631, 632, 651, 680, 687, 689, 693, 760, 922, 933, 1246, 1249, 1284, 1313], "L": [54, 54, 59, 59, 67, 67, 68, 68, 71, 71, 77, 77, 88, 88, 103, 103, 112, 112, 137, 137, 156, 156, 164, 164, 172, 172, 181, 181, 199, 199, 206, 206, 212, 212, 226, 226, 249, 249, 259, 259, 278, 278, 286, 286, 315, 315, 329, 329, 395, 395, 405, 405, 444, 444, 486, 486, 494, 494, 519, 519, 550, 550, 560, 560, 585, 585, 599, 599, 620, 620, 642, 642, 656, 656, 688, 688, 735, 735, 927, 927, 1258, 1258, 1270, 1270], "A": [55, 55, 57, 57, 64, 64, 68, 68, 76, 76, 90, 90, 91, 91, 99, 99, 120, 120, 138, 138, 150, 150, 170, 170, 176, 176, 187, 187, 194, 194, 199, 199, 216, 216, 234, 234, 248, 248, 257, 257, 262, 262, 304, 304, 319, 319, 325, 325, 392, 392, 404, 404, 472, 472, 472, 472, 487, 487, 520, 520, 547, 547, 559, 559, 598, 598, 602, 602, 616, 616, 632, 632, 658, 658, 687, 687, 736, 736, 927, 927, 1258, 1258, 1267, 1267]}, "dispersion_cm-1": {"(ζ, 0, 0)": {"ζ = 0": [0, 0, 0, 62, 69, 71, 72, 72, 81, 85, 85, 87, 88, 89, 89, 90, 92, 118, 124, 148, 155, 156, 158, 158, 164, 178, 185, 185, 192, 199, 205, 213, 214, 214, 223, 234, 248, 249, 275, 275, 276, 279, 290, 290, 306, 315, 319, 319, 399, 407, 407, 428, 438, 457, 485, 492, 497, 497, 537, 537, 537, 548, 560, 565, 578, 588, 596, 596, 602, 612, 644, 644, 646, 680, 686, 690, 693, 760, 922, 933, 1248, 1248, 1280, 1315], "ζ = 1/4*": [22, 26, 41, 57, 60, 63, 73, 74, 77, 78, 85, 86, 86, 92, 93, 99, 102, 118, 122, 143, 149, 151, 161, 163, 171, 180, 186, 186, 193, 195, 203, 211, 213, 219, 223, 236, 247, 254, 262, 267, 275, 279, 286, 294, 311, 315, 323, 326, 396, 408, 412, 429, 436, 451, 481, 492, 498, 502, 530, 535, 539, 550, 559, 566, 580, 587, 599, 601, 605, 613, 637, 638, 650, 680, 687, 690, 693, 760, 922, 933, 1247, 1248, 1282, 1314], "ζ = 1/2": [36, 40, 47, 50, 60, 63, 69, 70, 75, 78, 82, 86, 86, 96, 98, 106, 111, 117, 120, 137, 144, 144, 162, 166, 178, 182, 185, 189, 191, 195, 200, 208, 218, 219, 227, 230, 245, 248, 264, 267, 272, 280, 280, 295, 315, 316, 327, 330, 395, 409, 421, 427, 434, 441, 482, 486, 499, 508, 525, 533, 542, 545, 561, 566, 583, 586, 603, 604, 611, 613, 631, 632, 651, 680, 687, 689, 693, 760, 922, 933, 1246, 1249, 1284, 1313]}, "(ζ, ζ, 0)": {"ζ = 0": [0, 0, 0, 62, 69, 71, 72, 72, 81, 85, 85, 87, 88, 89, 89, 90, 92, 118, 124, 148, 155, 156, 158, 158, 164, 178, 185, 185, 192, 199, 205, 213, 214, 214, 223, 234, 248, 249, 275, 275, 276, 279, 290, 290, 306, 315, 319, 319, 399, 407, 407, 428, 438, 457, 485, 492, 497, 497, 537, 537, 537, 548, 560, 565, 578, 588, 596, 596, 602, 612, 644, 644, 646, 680, 686, 690, 693, 760, 922, 933, 1248, 1248, 1280, 1315], "ζ = 1/3*": [39, 44, 44, 48, 48, 55, 74, 77, 77, 78, 83, 83, 94, 94, 96, 112, 112, 113, 127, 127, 145, 152, 152, 163, 183, 184, 184, 191, 191, 193, 205, 205, 213, 225, 225, 234, 254, 254, 260, 267, 267, 279, 279, 280, 321, 324, 324, 326, 394, 414, 421, 421, 437, 437, 485, 485, 495, 515, 527, 527, 545, 545, 550, 573, 585, 585, 606, 606, 614, 614, 622, 643, 643, 679, 688, 688, 693, 761, 922, 933, 1247, 1247, 1299, 1299], "ζ = 1/2": [36, 40, 47, 50, 60, 63, 69, 70, 75, 78, 82, 86, 86, 96, 98, 106, 111, 117, 120, 137, 144, 144, 162, 166, 178, 182, 185, 189, 191, 195, 200, 208, 218, 219, 227, 230, 245, 248, 264, 267, 272, 280, 280, 295, 315, 316, 327, 330, 395, 409, 421, 427, 434, 441, 482, 486, 499, 508, 525, 533, 542, 545, 561, 566, 583, 586, 603, 604, 611, 613, 631, 632, 651, 680, 687, 689, 693, 760, 922, 933, 1246, 1249, 1284, 1313]}, "(0, 0, ζ)": {"ζ = 0": [0, 0, 0, 62, 69, 69, 72, 72, 81, 85, 85, 87, 87, 89, 89, 90, 118, 123, 148, 155, 155, 157, 158, 158, 175, 178, 178, 185, 185, 205, 205, 213, 214, 214, 227, 234, 249, 249, 249, 275, 275, 276, 290, 306, 306, 319, 319, 319, 399, 399, 407, 407, 457, 485, 492, 492, 497, 497, 505, 537, 537, 548, 560, 560, 578, 596, 596, 602, 602, 625, 644, 644, 646, 646, 686, 692, 713, 760, 922, 933, 1248, 1248, 1280, 1280], "ζ = 1/4*": [31, 32, 49, 59, 63, 69, 71, 71, 76, 81, 84, 89, 90, 93, 96, 99, 114, 124, 142, 147, 153, 156, 167, 167, 171, 178, 182, 186, 188, 195, 203, 212, 212, 216, 233, 234, 243, 249, 255, 271, 273, 274, 296, 309, 310, 313, 317, 326, 394, 397, 401, 409, 462, 480, 481, 481, 489, 495, 510, 535, 545, 546, 547, 564, 588, 595, 598, 610, 613, 618, 624, 644, 646, 663, 685, 691, 719, 753, 923, 931, 1249, 1256, 1271, 1278], "ζ = 1/2": [55, 55, 57, 57, 64, 64, 68, 68, 76, 76, 90, 90, 91, 91, 99, 99, 120, 120, 138, 138, 150, 150, 170, 170, 176, 176, 187, 187, 194, 194, 199, 199, 216, 216, 234, 234, 248, 248, 257, 257, 262, 262, 304, 304, 319, 319, 325, 325, 392, 392, 404, 404, 472, 472, 472, 472, 487, 487, 520, 520, 547, 547, 559, 559, 598, 598, 602, 602, 616, 616, 632, 632, 658, 658, 687, 687, 736, 736, 927, 927, 1258, 1258, 1267, 1267]}}, "density_of_states": {"bin_width_cm-1": 100, "percent_of_modes": [18, 18, 17, 7, 9, 11, 11, 2, 0, 2, 0, 0, 4, 0]}, "mean_frequency_cm-1": 379, "mean_frequency_by_element_cm-1": {"Bi": 101, "B": 892, "Te": 250, "O": 429}, "debye_temperature_of_the_mean_frequency_K": 727, "widest_gap_cm-1": 313, "branch_groups": [{"branches": 48, "range_cm-1": [0, 330], "kinetic_energy_percent": {"O": 51, "Bi": 37}}, {"branches": 30, "range_cm-1": [390, 761], "kinetic_energy_percent": {"O": 88}}, {"branches": 2, "range_cm-1": [922, 933], "kinetic_energy_percent": {"O": 100}}, {"branches": 4, "range_cm-1": [1246, 1315], "kinetic_energy_percent": {"B": 74, "O": 26}}], "zero_point_energy_meV_per_atom": 70.5, "vibrational_free_energy_meV_per_atom": {"50 K": 70, "100 K": 67, "200 K": 55, "298 K": 36, "600 K": -59, "1000 K": -239}, "vibrational_entropy_J_per_K_mol_atoms": {"50 K": 2.6, "100 K": 7.3, "200 K": 15.7, "298 K": 22.4, "600 K": 37.0, "1000 K": 49.0}, "isochoric_heat_capacity_J_per_K_mol_atoms": {"50 K": 4.5, "100 K": 9.2, "200 K": 15.2, "298 K": 18.6, "600 K": 22.7, "1000 K": 24.0}, "isochoric_specific_heat_at_298_K_J_per_g_K": 0.286, "mean_on_site_force_constant_N_per_m": {"Bi": 181, "B": 613, "Te": 696, "O": 226}, "rms_displacement_along_one_axis_at_298_K_Å": {"Bi": 0.083, "B": 0.083, "Te": 0.071, "O": 0.099}, "rms_displacement_along_one_axis_at_0_K_Å": {"Bi": 0.032, "B": 0.054, "Te": 0.03, "O": 0.06}, "rms_displacement_by_axis_at_298_K_Å": {"Bi": {"c": 0.087, "perpendicular to c": 0.081}, "B": {"c": 0.087, "perpendicular to c": 0.081}, "Te": {"c": 0.073, "perpendicular to c": 0.07}, "O": {"c": 0.106, "perpendicular to c": 0.096}}}, "structure": {"cell": {"a": 8.798, "c": 5.87}, "sites": [["Bi", "6c", 0.0491, 0.3466, 0], ["B", "2a", 0, 0, 0.1851], ["Te", "2b", "1/3", "2/3", 0.5275], ["O", "6c", 0.079, 0.1799, 0.6798], ["O", "6c", 0.1249, 0.5842, 0.7161], ["O", "6c", 0.2141, 0.7538, 0.3395]], "relaxed_in": "r²SCAN", "starting_structure": "a measured one from the Crystallography Open Database"}, "ground_state": {"method": "r²SCAN", "program": "dft", "energy_above_hull_meV_per_atom": 0, "magnetic_order": "none"}, "notes_on_the_results": {"notes": ["For the interpolation, each force constant, apart from the dipoles' part, which is summed by Ewald's method, is shared among its pair's periodic images, with weights that fall as the seventh power of their distance, and the shares are then adjusted to meet Born and Huang's conditions of rotational invariance and zero stress. That leaves the modes at the superlattice's own wavevectors as they were calculated.", "The zone's boundary is listed only where a wave doubles the cell. The softest mode there has 78% of its kinetic energy on Bi and 16% on O, and moves the atoms mostly along c.", "The dispersion's lines are in the reciprocal axes of the conventional cell, and run from Γ up to the wave that doubles the primitive cell. A point with * is interpolated, which is least sure for the lowest branches, and can make a real mode imaginary, or an imaginary one real. At ζ = 0 the longitudinal modes have their shift for that direction.", "The remaining notes are on the crystal's structure and ground state.", "Without spin–orbit coupling, a wide gap in r²SCAN of an oxide of Bi is typically within about 10% of the measured edge of absorption."]}, "run_times": {"this_property": ["r²SCAN single point (28 atoms, 72 k-points): 48 s on 4 vCPUs (AMD EPYC).", "r²SCAN single point, 126 runs: from 17 s (28 atoms, 72 k-points) to 3.5 min (56 atoms, 36 k-points) on 16 vCPUs, summing to 2.2 h.", "r²SCAN DFPT permittivity and Born charges with their ground state (28 atoms, 36 k-points, further k-points of its own for the field's response): 35 s on 16 vCPUs (AMD EPYC).", "phonopy, phonon spectrum and thermal properties from given force constants (28 atoms): 6 s on 4 vCPUs (AMD EPYC).", "phonopy, phonon spectrum and thermal properties from given force constants (28 atoms): 36 s on 1 vCPU (Intel Xeon).", "phonopy, phonon density of states from given force constants (28 atoms): 11 s on 1 vCPU (Intel Xeon).", "phonopy, phonon dispersion from given force constants (28 atoms): 1 s on 1 vCPU (Intel Xeon).", "Together these used 36 vCPU-hours."]}}